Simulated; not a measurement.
{"material": "amorphous SiO₂/largely crystalline HfO₂ with an oxide layer of 50% Bi and 50% Ge", "family": "dipole layers between amorphous silica and largely crystalline hafnia", "design": {"dopant": "Ge", "codopant": "Bi", "share": 50}, "added_cations_1e14_per_cm2": {"Bi": 3.63, "Ge": 3.63}, "method": "Learned potentials made this structure. NEP89 quenched the two films, and PET-MAD relaxed them, and then, with every mass set to 25 u, melted the middle of the stack at 5000 K, held it at 3200 K for 4.5 ps, cooled it to 1400 K in 9 ps and then to 100 K, and relaxed it. r²SCAN at 500 eV (PAW, Γ point, dipole correction) then relaxed it for up to 12 steps, towards 0.12 eV/Å. Atoms tagged 0 stayed where the potentials put them, and those tagged 2 moved as one body. The undoped stacks' and crystalline oxides' values were calculated beforehand in the DFT code, with the same PAW files. A threshold shift is the vacuum step of a blank, which is the same stack with a layer of HfO₂, less this stack's.", "check_against_measurements": "This method missed its check: for six elements, differences between mean shifts were 0.32 V off, where 0.25 was allowed and predicting no change gives 0.44. That supports a large change's direction, and not its size. The other quantities are unchecked. No measured shift was compared for Bi. No measured shift was compared for Ge.", "limits": "There is no silicon channel, gate metal or fixed charge, and the layer was put at the interface by hand. The potentials have no explicit long-range electrostatics. PET-MAD's energies favour large dipoles more than r²SCAN's do, so it probably exaggerates differences between layers. The slab's free faces can set its gap. The melt's height is fixed by an assumed volume for each oxide, which the added thickness mostly repeats.", "note": "This is one small glass. Its step scatters from glass to glass by 0.6 to 1.2 V, depending on the layer, so only the mean of many is a prediction. A state's shares are as the DFT code divides it among the atoms, and another division would give other shares.", "zero_of_the_shifts": "The blank only adds HfO₂ to HfO₂, which should shift nothing, yet its vacuum step lies 0.26 ± 0.05 V from that of the stack with no layer, for an unknown cause. So the zero of these shifts is unsure by about that much, and those from the blank were mostly more negative than the measured ones.", "threshold_shift_of_all_cells_V": {"mean": -0.493, "standard_error": 0.067, "cells": 128, "mean_from_the_stack_with_no_layer": -0.228}, "r2SCAN": {"vacuum_step_hafnia_less_silica_eV": -1.586, "slab_gap_eV": 2.432, "highest_filled_state_shares": {"O": 0.96, "Si": 0.04, "Hf": 0.0, "Bi": 0.0, "Ge": 0.0}, "lowest_empty_state_shares": {"O": 0.43, "Si": 0.01, "Hf": 0.08, "Bi": 0.48, "Ge": 0.0}, "threshold_shift_V": 0.702, "largest_force_left_eV_per_angstrom": 0.85, "dopants": {"Bi": {"effective_coordination_number": 3.37, "oxygen_bond_angstrom": 2.195, "share_of_its_oxygens_on_Si": 0.18, "share_of_its_oxygens_on_Hf": 0.45}, "Ge": {"effective_coordination_number": 4.1, "oxygen_bond_angstrom": 1.768, "share_of_its_oxygens_on_Si": 0.27, "share_of_its_oxygens_on_Hf": 0.47}}, "Si_O_Si_bridges": 44, "oxygens_on_one_Si": 8, "O_O_bonds": 0}, "structure_from_the_learned_potentials": {"cell_angstrom": [10.5, 10.5, 29.0], "elements": "O Si O O O O Si O O O Si O O Si O O Si Si Si O O Si O O O Si Si O Si O O O Si O O Si Si O O Si O Si O Si O O O O Si Si O O Si O O Si O O Si O O O O O O O Si O O O Si O O O Hf O O O O O Hf O O Hf O O Hf O O O Hf O O O Hf O O O Hf O Hf O O O O O O O O O O O Hf O O Hf Hf Hf O O Hf O O Hf Hf Hf Hf Hf Hf Hf O O O Hf Hf Hf O O O O O O Hf O Bi O O Ge O O Bi O O O Ge O O O Ge Ge O O Bi O Bi O", "tags": "0100100010110011011101001011001101001001100010000001001000010111011011111122122211121122122121122121112221121222221121222221212221111111211112121111111111111111111111", "positions_angstrom": [[7.891, 5.193, 6.34], [9.358, 1.876, 10.323], [6.822, 0.282, 8.07], [1.609, 0.13, 8.02], [1.753, 1.625, 10.316], [0.536, 1.276, 5.899], [8.693, 3.921, 7.004], [8.406, 7.182, 8.041], [3.66, 8.85, 11.892], [0.491, 7.145, 7.933], [8.939, 4.728, 10.094], [7.811, 1.83, 9.889], [2.058, 3.404, 5.39], [9.74, 7.282, 8.98], [9.84, 6.072, 10.081], [7.018, 8.989, 9.977], [4.563, 2.6, 8.278], [2.329, 8.37, 11.109], [3.539, 4.792, 11.686], [7.486, 5.108, 10.655], [5.439, 8.671, 7.773], [9.282, 9.049, 14.077], [3.94, 5.146, 5.251], [1.858, 6.798, 5.66], [3.07, 5.363, 10.213], [4.308, 0.776, 5.95], [6.135, 5.824, 11.174], [6.677, 3.535, 19.374], [6.03, 9.64, 8.924], [7.02, 7.79, 5.867], [5.902, 9.977, 12.48], [3.807, 0.961, 11.905], [7.302, 1.797, 8.336], [9.784, 8.679, 9.815], [4.41, 7.724, 5.505], [0.564, 7.515, 6.337], [10.173, 9.531, 11.128], [9.622, 7.086, 5.709], [4.414, 2.258, 5.201], [3.13, 2.101, 11.002], [9.642, 0.602, 11.31], [1.221, 1.483, 8.822], [6.127, 2.892, 8.376], [3.434, 6.524, 5.987], [5.151, 4.614, 11.64], [3.928, 3.719, 7.324], [5.436, 10.142, 5.592], [4.317, 1.161, 7.542], [8.194, 6.815, 6.461], [3.628, 3.622, 5.735], [8.135, 2.38, 7.052], [7.374, 5.412, 15.36], [0.884, 2.815, 6.319], [3.536, 6.479, 7.597], [10.116, 1.501, 8.966], [1.424, 10.497, 6.398], [8.848, 4.271, 8.565], [2.868, 0.084, 5.662], [5.616, 8.594, 6.156], [9.581, 3.406, 10.887], [0.703, 9.109, 6.08], [6.569, 6.627, 12.555], [2.818, 3.365, 11.945], [4.817, 10.253, 9.892], [10.112, 3.799, 6.231], [4.027, 2.604, 9.775], [3.741, 6.546, 9.257], [1.507, 2.741, 7.835], [5.278, 6.574, 9.946], [9.691, 8.858, 12.514], [4.628, 10.087, 11.5], [2.841, 7.85, 9.667], [4.776, 0.99, 18.266], [8.502, 0.902, 17.97], [10.036, 0.704, 22.269], [8.289, 10.088, 21.983], [10.047, 8.574, 20.117], [6.537, 9.766, 23.794], [8.288, 7.364, 21.79], [8.284, 2.115, 21.783], [8.346, 7.245, 19.66], [3.907, 3.644, 18.572], [0.569, 8.502, 17.849], [4.786, 8.619, 23.372], [8.013, 8.898, 18.532], [5.751, 6.391, 17.868], [1.285, 8.62, 23.375], [1.285, 4.842, 21.985], [6.677, 0.934, 20.024], [4.786, 10.089, 21.98], [8.285, 3.366, 23.369], [5.554, 7.498, 15.077], [8.287, 4.84, 21.983], [6.24, 0.141, 16.272], [6.52, 10.304, 18.194], [3.037, 2.073, 23.739], [3.041, 7.324, 23.747], [8.324, 7.823, 14.492], [6.536, 5.953, 22.274], [3.044, 1.227, 20.104], [9.935, 9.91, 18.68], [4.836, 4.863, 16.077], [4.784, 4.841, 21.984], [6.533, 7.325, 23.742], [6.535, 2.074, 23.737], [3.0, 6.181, 20.119], [10.097, 6.062, 20.116], [4.782, 7.366, 21.787], [3.348, 7.135, 17.146], [4.784, 2.115, 21.783], [10.032, 2.072, 23.742], [1.285, 10.09, 21.982], [3.036, 0.704, 22.268], [1.283, 7.368, 21.793], [1.224, 0.483, 18.479], [8.269, 2.344, 19.601], [8.287, 8.618, 23.373], [1.26, 7.363, 19.591], [3.035, 9.766, 23.795], [1.282, 2.117, 21.785], [4.784, 3.366, 23.369], [10.038, 9.765, 23.798], [10.033, 7.323, 23.751], [1.136, 2.077, 19.686], [10.035, 5.956, 22.277], [10.194, 4.758, 18.45], [1.284, 3.368, 23.371], [6.538, 0.702, 22.267], [3.035, 5.956, 22.276], [1.554, 7.646, 16.267], [1.063, 6.114, 17.873], [6.417, 2.783, 16.763], [6.506, 6.569, 20.218], [6.928, 4.699, 17.174], [3.163, 10.223, 18.453], [4.656, 7.21, 19.549], [6.535, 4.514, 23.797], [5.103, 8.995, 18.7], [9.937, 3.412, 19.974], [9.927, 0.894, 20.158], [0.42, 1.451, 15.892], [10.035, 4.513, 23.799], [4.94, 2.424, 19.64], [3.034, 4.514, 23.799], [1.802, 0.165, 14.905], [1.13, 6.158, 14.915], [8.424, 5.884, 18.172], [4.798, 6.602, 16.36], [3.293, 5.631, 13.057], [3.735, 1.894, 15.878], [7.226, 1.004, 12.747], [6.074, 1.98, 14.155], [1.525, 7.263, 11.995], [2.818, 8.676, 19.637], [2.103, 6.796, 13.584], [8.52, 0.002, 14.212], [2.644, 8.163, 14.541], [2.572, 9.703, 16.59], [5.489, 1.669, 15.761], [6.961, 6.753, 14.272], [8.814, 3.513, 17.511], [1.296, 9.62, 11.044], [2.968, 3.8, 16.707], [0.113, 9.08, 15.062], [8.88, 1.854, 15.99], [1.208, 3.357, 18.187]]}, "structure_after_r2SCAN": {"cell_angstrom": [10.5, 10.5, 29.0], "elements": "O Si O O O O Si O O O Si O O Si O O Si Si Si O O Si O O O Si Si O Si O O O Si O O Si Si O O Si O Si O Si O O O O Si Si O O Si O O Si O O Si O O O O O O O Si O O O Si O O O Hf O O O O O Hf O O Hf O O Hf O O O Hf O O O Hf O O O Hf O Hf O O O O O O O O O O O Hf O O Hf Hf Hf O O Hf O O Hf Hf Hf Hf Hf Hf Hf O O O Hf Hf Hf O O O O O O Hf O Bi O O Ge O O Bi O O O Ge O O O Ge Ge O O Bi O Bi O", "tags": "0100100010110011011101001011001101001001100010000001001000010111011011111122122211121122122121122121112221121222221121222221212221111111211112121111111111111111111111", "positions_angstrom": [[7.891, 5.193, 6.34], [9.375, 1.958, 10.301], [6.822, 0.282, 8.07], [1.609, 0.13, 8.02], [1.725, 1.57, 10.317], [0.536, 1.276, 5.899], [8.693, 3.921, 7.004], [8.406, 7.182, 8.041], [3.428, 8.589, 11.862], [0.491, 7.145, 7.933], [8.903, 4.773, 10.082], [7.824, 1.886, 9.877], [2.058, 3.404, 5.39], [9.74, 7.282, 8.98], [9.828, 6.102, 10.092], [7.048, 9.319, 10.119], [4.563, 2.6, 8.278], [2.082, 8.199, 11.086], [3.533, 4.631, 11.524], [7.436, 5.186, 10.556], [5.439, 8.671, 7.773], [9.024, 9.005, 13.862], [3.94, 5.146, 5.251], [1.858, 6.798, 5.66], [3.023, 5.174, 10.057], [4.308, 0.776, 5.95], [6.045, 5.842, 11.056], [6.065, 3.707, 18.738], [6.03, 9.64, 8.924], [7.02, 7.79, 5.867], [5.583, 9.626, 12.538], [3.644, 0.707, 11.872], [7.302, 1.797, 8.336], [9.759, 8.746, 9.664], [4.41, 7.724, 5.505], [0.564, 7.515, 6.337], [10.038, 9.563, 11.021], [9.622, 7.086, 5.709], [4.414, 2.258, 5.201], [3.139, 1.936, 10.983], [9.684, 0.674, 11.261], [1.221, 1.483, 8.822], [6.127, 2.892, 8.376], [3.434, 6.524, 5.987], [5.144, 4.561, 11.492], [3.928, 3.719, 7.324], [5.436, 10.142, 5.592], [4.317, 1.161, 7.542], [8.194, 6.815, 6.461], [3.628, 3.622, 5.735], [8.135, 2.38, 7.052], [6.87, 5.398, 14.958], [0.884, 2.815, 6.319], [3.536, 6.479, 7.597], [10.113, 1.568, 8.938], [1.424, 10.497, 6.398], [8.848, 4.271, 8.565], [2.868, 0.084, 5.662], [5.616, 8.594, 6.156], [9.561, 3.474, 10.898], [0.703, 9.109, 6.08], [6.366, 6.766, 12.344], [2.878, 3.207, 11.919], [4.663, 10.014, 9.858], [10.112, 3.799, 6.231], [4.067, 2.453, 9.785], [3.624, 6.476, 9.226], [1.507, 2.741, 7.835], [5.154, 6.596, 9.869], [9.251, 8.874, 12.249], [4.412, 9.798, 11.458], [2.593, 7.676, 9.652], [4.178, 1.139, 17.661], [7.984, 1.047, 17.293], [9.437, 0.946, 21.689], [7.69, 10.33, 21.402], [9.452, 8.795, 19.563], [5.938, 10.008, 23.214], [7.688, 7.607, 21.21], [7.685, 2.357, 21.203], [7.734, 7.45, 19.08], [3.309, 3.752, 17.917], [0.211, 8.786, 17.41], [4.186, 8.861, 22.791], [7.476, 9.089, 17.938], [5.109, 6.426, 17.298], [0.686, 8.863, 22.795], [0.686, 5.084, 21.405], [6.11, 1.149, 19.39], [4.186, 10.331, 21.4], [7.686, 3.608, 22.789], [5.31, 7.735, 14.841], [7.687, 5.082, 21.402], [5.688, 0.237, 15.654], [5.949, 10.46, 17.563], [2.438, 2.316, 23.158], [2.441, 7.567, 23.167], [8.114, 7.78, 14.361], [5.937, 6.196, 21.694], [2.468, 1.442, 19.535], [9.39, 10.105, 18.124], [3.999, 5.135, 15.45], [4.184, 5.083, 21.403], [5.933, 7.568, 23.162], [5.936, 2.316, 23.156], [2.379, 6.352, 19.578], [9.501, 6.29, 19.556], [4.183, 7.608, 21.207], [2.879, 7.422, 17.003], [4.184, 2.357, 21.202], [9.433, 2.314, 23.161], [0.686, 10.332, 21.402], [2.436, 0.946, 21.688], [0.683, 7.61, 21.212], [0.678, 0.736, 17.888], [7.714, 2.531, 18.952], [7.688, 8.86, 22.793], [0.707, 7.591, 19.102], [2.435, 10.009, 23.215], [0.683, 2.359, 21.205], [4.185, 3.608, 22.788], [9.438, 10.007, 23.218], [9.434, 7.565, 23.171], [0.564, 2.32, 19.085], [9.436, 6.198, 21.696], [9.575, 4.964, 17.926], [0.685, 3.61, 22.791], [5.938, 0.945, 21.687], [2.435, 6.198, 21.695], [1.121, 7.733, 15.933], [0.456, 6.358, 17.368], [5.813, 2.948, 16.025], [5.914, 6.772, 19.633], [6.299, 4.782, 16.757], [2.598, 10.368, 17.973], [4.037, 7.376, 18.917], [5.936, 4.756, 23.216], [4.584, 9.181, 18.194], [9.358, 3.631, 19.436], [9.343, 1.115, 19.547], [0.08, 1.694, 15.234], [9.436, 4.755, 23.218], [4.343, 2.564, 19.033], [2.434, 4.756, 23.218], [1.607, 0.501, 14.416], [0.828, 6.0, 14.687], [7.822, 6.063, 17.63], [4.104, 6.856, 15.798], [3.182, 5.525, 12.808], [3.33, 1.962, 14.969], [7.066, 0.446, 12.162], [6.039, 1.858, 13.46], [1.228, 7.131, 11.965], [2.289, 8.894, 19.247], [1.933, 6.52, 13.444], [8.274, -0.051, 14.048], [2.695, 7.69, 14.511], [2.194, 9.874, 16.056], [5.124, 1.751, 14.941], [6.63, 6.879, 14.076], [8.198, 3.63, 17.07], [1.155, 9.533, 11.113], [2.387, 3.851, 16.025], [-0.046, 8.987, 14.616], [8.466, 1.989, 15.327], [0.595, 3.605, 17.589]]}, "run_times": ["melt and quench of 2 cells with the learned potential PET-MAD, 64 runs (166 atoms): 2,166 to 7,622 s each on 4 vCPUs (AMD EPYC, Intel Xeon).", "r²SCAN relaxation, 128 runs (166 atoms): 136 to 1,329 s each on 16 vCPUs (AMD EPYC, Intel Xeon).", "HSE06 single point, 4 runs (166 atoms): 404 to 640 s each on 16 vCPUs (AMD EPYC, Intel Xeon)."]}